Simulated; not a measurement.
{"formula": "La3AgZn8", "space_group": "R3m", "property": "plasma frequency and Fermi velocity", "method": {"name": "r²SCAN", "program": "The DFT code and BoltzTraP2 26.3.1", "known_error": "In our tests on 28 metals, its plasma frequencies missed the measured ones by 13% in the median and were mostly too high, most of all in the magnets Fe and FeSn, at 1.7 and 2.6 times the measured."}, "notes": ["BoltzTraP2 interpolated the bands from 663 irreducible k-points. The sums over the Fermi surface are at 300 K, without spin–orbit coupling. The plasma frequency is Drude's, unscreened. All electrons are taken to have one mean free path λ, which isn't calculated. Correlations that make electrons heavier are left out."], "structure": {"cell": {"a": 5.484, "c": 27.422}, "sites": [["La", "3a", 0, 0, 0], ["La", "3a", 0, 0, 0.1272], ["La", "3a", 0, 0, 0.5075], ["Ag", "3a", 0, 0, 0.6292], ["Zn", "3a", 0, 0, 0.314], ["Zn", "3a", 0, 0, 0.8176], ["Zn", "9b", 0.166, 0.834, 0.9006], ["Zn", "9b", 0.1667, 0.8333, 0.3974]], "relaxed_in": "r²SCAN", "starting_structure": "a calculated one from the Alexandria database"}, "values": {"plasma_frequency_eV": 3.11, "rms_fermi_velocity_1e5_m_per_s": 4.02, "resistivity_times_mean_free_path_1e-16_ohm_m2": 22.0, "lowest_plasma_frequency_eV": 2.91, "highest_plasma_frequency_eV": 3.2, "resistivity_times_mean_free_path_along_best_axis_1e-16_ohm_m2": 20.7, "resistivity_times_mean_free_path_along_worst_axis_1e-16_ohm_m2": 25.0}, "ground_state": {"method": "r²SCAN", "program": "dft", "energy_above_hull_meV_per_atom": 108, "magnetic_order": "none"}, "notes_on_the_results": {"notes": ["The plasma frequency is 3.20 eV in the ab plane and 2.91 along c, with a root mean square of 3.11. On their own k-mesh, these sums have 0.45 states per eV and atom at the Fermi level.", "The resistivity times λ is 20.7 × 10⁻¹⁶ Ω m² in the ab plane and 25.0 along c, with a harmonic mean of 22.0."]}, "run_times": {"this_property": ["r²SCAN single point with band energies (12 atoms, 196 k-points, bands at 42 k-points): 30 s on 4 vCPUs (AMD EPYC).", "r²SCAN single point with band energies, 6 runs (12 atoms, 196 k-points): from 15 s (bands at 98 k-points) to 46 s (bands at 663 k-points) on 16 vCPUs (AMD EPYC), summing to 3.5 min.", "BoltzTraP2, band interpolation and Boltzmann transport, 4 runs (12 atoms, 7 bands): from 3 s (42 irreducible k-points) to 5 s (663 irreducible k-points) on 4 vCPUs (AMD EPYC), summing to 16 s.", "Together these used 58 vCPU-minutes."]}}